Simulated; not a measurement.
{"series": "Responses to fields and strains: HfO2 with 2n Er on cation sites and n anion vacancies, in a cell of 32 formula units, stress-free", "what_changes": "the number n", "about": "These values are gathered from the members' own records, and the series may have further members that aren't given here. A pair of members is compared in the methods that have both. The methods disagree on it if two put it in opposite orders, each by more than any stated margin, and it's otherwise too close to tell if one is within that margin. Signs are counted likewise. A percentage is null where the mean size is within the margin. Agreement between methods doesn't show that they're right.", "quantities": [{"quantity": "the polar phase's mean static permittivity", "methods_and_checks": ["DFT, for one domain at 0 K, from structures that the learned potential PET-MAD proposed. Each functional has its own relaxations. Against measurements, the static permittivity of stress-free cells in r²SCAN+rVV10 had errors of −31 to +145% (8 values) in HfO2 and its alloys and −11 to +27% (6 values) in ZrO2 and its alloys."], "members": [{"member": "n = 0 (Hf32O64)", "r²SCAN+rVV10": 20.9, "r²SCAN": 21.6, "PBEsol": 22.3, "LDA": 21.1, "HSE06": 20.8}, {"member": "n = 1 (Hf30Er2O63)", "r²SCAN+rVV10": 20.9, "r²SCAN": 21.6, "PBEsol": 22.2, "LDA": 21.1, "HSE06": 20.9}, {"member": "n = 2 (Hf28Er4O62)", "r²SCAN+rVV10": 21.9, "r²SCAN": 22.1, "PBEsol": 23.5, "LDA": 22.6, "HSE06": 21.6}, {"member": "n = 3 (Hf26Er6O61)", "note": "In every method the polar cell lies 40 to 42% of the way from the pure phase to the tetragonal phase, so its piezoelectric constants can be far from an undistorted one's. The polar phase's ions don't respond linearly to fields of ±1 MV/cm in r²SCAN+rVV10, so its linear values may hold only for much smaller ones.", "r²SCAN+rVV10": 25.0, "r²SCAN": 24.8, "PBEsol": 28.1, "HSE06": 24.1}], "agreement": {"margin": 0.2, "all methods": {"on_each_member's_sign": {"agree": 4, "disagree": 0}, "on_each_pair's_order": {"agree": 5, "disagree": 0, "too_close_to_tell": 1}}, "r²SCAN against r²SCAN+rVV10": {"on_each_member's_sign": {"agree": 4, "disagree": 0}, "on_each_pair's_order": {"agree": 5, "disagree": 0, "too_close_to_tell": 1}, "mean_difference": 0.35, "mean_absolute_difference_as_percent_of_the_mean_size": 2.0, "mean_absolute_difference_in_changes_between_members_as_percent_of_their_mean_size": 24.1}, "PBEsol against r²SCAN+rVV10": {"on_each_member's_sign": {"agree": 4, "disagree": 0}, "on_each_pair's_order": {"agree": 5, "disagree": 0, "too_close_to_tell": 1}, "mean_difference": 1.85, "mean_absolute_difference_as_percent_of_the_mean_size": 8.3, "mean_absolute_difference_in_changes_between_members_as_percent_of_their_mean_size": 42.1}, "HSE06 against r²SCAN+rVV10": {"on_each_member's_sign": {"agree": 4, "disagree": 0}, "on_each_pair's_order": {"agree": 5, "disagree": 0, "too_close_to_tell": 1}, "mean_difference": -0.325, "mean_absolute_difference_as_percent_of_the_mean_size": 1.5, "mean_absolute_difference_in_changes_between_members_as_percent_of_their_mean_size": 21.8}, "LDA against r²SCAN+rVV10": {"on_each_member's_sign": {"agree": 3, "disagree": 0}, "on_each_pair's_order": {"agree": 2, "disagree": 0, "too_close_to_tell": 1}, "mean_difference": 0.367, "mean_absolute_difference_as_percent_of_the_mean_size": 1.7, "mean_absolute_difference_in_changes_between_members_as_percent_of_their_mean_size": 50.0}}}, {"quantity": "the polar phase's e33, in C/m²", "methods_and_checks": ["DFT, for one domain at 0 K, from structures that the learned potential PET-MAD proposed. Each functional has its own relaxations. Signs are for an axis along the polarisation, as counted from the fluorite structure. This quantity wasn't checked against measurements in HfO2 or ZrO2."], "members": [{"member": "n = 0 (Hf32O64)", "r²SCAN+rVV10": -1.4, "r²SCAN": -1.27, "PBEsol": -1.34, "LDA": -1.47, "HSE06": -1.3}, {"member": "n = 1 (Hf30Er2O63)", "r²SCAN+rVV10": -1.33, "r²SCAN": -1.2, "PBEsol": -1.25, "LDA": -1.39, "HSE06": -1.19}, {"member": "n = 2 (Hf28Er4O62)", "r²SCAN": -0.66, "PBEsol": -0.6, "LDA": -0.77, "HSE06": -0.59}, {"member": "n = 3 (Hf26Er6O61)", "note": "In every method the polar cell lies 40 to 42% of the way from the pure phase to the tetragonal phase, so its piezoelectric constants can be far from an undistorted one's. The polar phase's ions don't respond linearly to fields of ±1 MV/cm in r²SCAN+rVV10, so its linear values may hold only for much smaller ones.", "r²SCAN": -0.05, "PBEsol": 0.27, "HSE06": -0.01}]}, {"quantity": "the polar phase's d33 with its plane clamped, in pm/V", "methods_and_checks": ["DFT, for one domain at 0 K, from structures that the learned potential PET-MAD proposed. Each functional has its own relaxations. Signs are for an axis along the polarisation, as counted from the fluorite structure. This quantity wasn't checked against measurements in HfO2 or ZrO2."], "members": [{"member": "n = 0 (Hf32O64)", "r²SCAN+rVV10": -3.42, "r²SCAN": -3.1, "PBEsol": -3.42, "LDA": -3.64, "HSE06": -3.11}, {"member": "n = 1 (Hf30Er2O63)", "r²SCAN+rVV10": -3.39, "r²SCAN": -3.04, "PBEsol": -3.32, "LDA": -3.55, "HSE06": -2.98}, {"member": "n = 2 (Hf28Er4O62)", "r²SCAN": -1.56, "PBEsol": -1.3, "LDA": -1.78, "HSE06": -1.31}, {"member": "n = 3 (Hf26Er6O61)", "note": "In every method the polar cell lies 40 to 42% of the way from the pure phase to the tetragonal phase, so its piezoelectric constants can be far from an undistorted one's. The polar phase's ions don't respond linearly to fields of ±1 MV/cm in r²SCAN+rVV10, so its linear values may hold only for much smaller ones.", "r²SCAN": -0.13, "PBEsol": 0.71}]}, {"quantity": "the tetragonal phase's mean static permittivity", "methods_and_checks": ["DFT, for one domain at 0 K, from structures that the learned potential PET-MAD proposed. Each functional has its own relaxations. Against measurements, the static permittivity of stress-free cells in r²SCAN+rVV10 had errors of −31 to +145% (8 values) in HfO2 and its alloys and −11 to +27% (6 values) in ZrO2 and its alloys."], "members": [{"member": "n = 0 (Hf32O64)", "r²SCAN+rVV10": 79.6, "r²SCAN": 122.1, "PBEsol": 85.4, "LDA": 56.2, "HSE06": 81.3}, {"member": "n = 1 (Hf30Er2O63)", "note": "In r²SCAN and HSE06 the tetragonal cell has distorted with the cell's own period, and only 53% of the Hf and Zr that could have eight bonds keep them. That can halve its permittivity. The other methods are in a less distorted form. The tetragonal phase's ions don't respond linearly to fields of ±1 MV/cm in r²SCAN+rVV10, so its linear values may hold only for much smaller ones.", "r²SCAN+rVV10": 57.3, "r²SCAN": 39.7, "PBEsol": 60.0, "LDA": 42.3, "HSE06": 36.7}, {"member": "n = 2 (Hf28Er4O62)", "note": "In every method the tetragonal cell has distorted with the cell's own period, and only 52 to 71% of the Hf and Zr that could have eight bonds keep them. That can halve its permittivity.", "r²SCAN+rVV10": 29.5, "r²SCAN": 29.4, "PBEsol": 29.9, "LDA": 31.7, "HSE06": 28.1}, {"member": "n = 3 (Hf26Er6O61)", "note": "In r²SCAN+rVV10 it's nearer to the cubic phase than to the tetragonal one. In every method the tetragonal cell has distorted with the cell's own period, and only 43 to 49% of the Hf and Zr that could have eight bonds keep them. That can halve its permittivity. In r²SCAN+rVV10 the tetragonal cell would deform if it were wholly free, so its permittivity is only that of a held cell. The other methods weren't tested for that.", "PBEsol": 39.7, "HSE06": 28.5}]}, {"quantity": "the monoclinic phase's mean static permittivity", "methods_and_checks": ["DFT, for one domain at 0 K, from structures that the learned potential PET-MAD proposed. Each functional has its own relaxations. Against measurements, the static permittivity of stress-free cells in r²SCAN+rVV10 had errors of −31 to +145% (8 values) in HfO2 and its alloys and −11 to +27% (6 values) in ZrO2 and its alloys."], "members": [{"member": "n = 0 (Hf32O64)", "r²SCAN+rVV10": 17.3, "r²SCAN": 17.6, "PBEsol": 18.2, "LDA": 17.5, "HSE06": 17.0}, {"member": "n = 1 (Hf30Er2O63)", "r²SCAN+rVV10": 16.9, "r²SCAN": 17.3, "PBEsol": 17.9, "LDA": 17.1, "HSE06": 16.7}, {"member": "n = 2 (Hf28Er4O62)", "r²SCAN+rVV10": 17.0, "r²SCAN": 17.4, "PBEsol": 17.9, "LDA": 17.1, "HSE06": 16.7}, {"member": "n = 3 (Hf26Er6O61)", "r²SCAN+rVV10": 16.5, "r²SCAN": 16.9, "PBEsol": 17.4, "LDA": 16.7, "HSE06": 16.3}], "agreement": {"margin": 0.2, "all methods": {"on_each_member's_sign": {"agree": 4, "disagree": 0}, "on_each_pair's_order": {"agree": 4, "disagree": 0, "too_close_to_tell": 2}}, "r²SCAN against r²SCAN+rVV10": {"on_each_member's_sign": {"agree": 4, "disagree": 0}, "on_each_pair's_order": {"agree": 4, "disagree": 0, "too_close_to_tell": 2}, "mean_difference": 0.375, "mean_absolute_difference_as_percent_of_the_mean_size": 2.2, "mean_absolute_difference_in_changes_between_members_as_percent_of_their_mean_size": 12.0}, "PBEsol against r²SCAN+rVV10": {"on_each_member's_sign": {"agree": 4, "disagree": 0}, "on_each_pair's_order": {"agree": 5, "disagree": 0, "too_close_to_tell": 1}, "mean_difference": 0.925, "mean_absolute_difference_as_percent_of_the_mean_size": 5.5, "mean_absolute_difference_in_changes_between_members_as_percent_of_their_mean_size": 12.0}, "LDA against r²SCAN+rVV10": {"on_each_member's_sign": {"agree": 4, "disagree": 0}, "on_each_pair's_order": {"agree": 5, "disagree": 0, "too_close_to_tell": 1}, "mean_difference": 0.175, "mean_absolute_difference_as_percent_of_the_mean_size": 1.0, "mean_absolute_difference_in_changes_between_members_as_percent_of_their_mean_size": 12.0}, "HSE06 against r²SCAN+rVV10": {"on_each_member's_sign": {"agree": 4, "disagree": 0}, "on_each_pair's_order": {"agree": 5, "disagree": 0, "too_close_to_tell": 1}, "mean_difference": -0.25, "mean_absolute_difference_as_percent_of_the_mean_size": 1.5, "mean_absolute_difference_in_changes_between_members_as_percent_of_their_mean_size": 16.0}}}]}